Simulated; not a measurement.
{"formula": "RbBaNpO4", "space_group": "I4mm", "property": "altermagnetism and spin splitting", "method": {"name": "r²SCAN+U (U = 1 eV on Np)", "program": "dft", "known_error": "Its classing of a given order agreed with a second analysis for all 137 antiferromagnets in our tests, so it is as sure as the calculated order and structure."}, "notes": ["These values belong to the calculated collinear order, which may well not be the real one, and another order would have others.", "In the calculated order, spins are opposed in all of the Np–Np pairs at 4.44 Å and in none at 6.28 Å. The real crystal's pattern can be another.", "The values leave out spin–orbit coupling.", "The remaining notes are on the crystal's structure and ground state.", "The moments on neptunium are the spins alone, without the orbital moment, which opposes the spin and is usually as large or larger. The real moments on neptunium, and their order, may be quite different, or they may vanish.", "With spin–orbit coupling a gap in r²SCAN+U is usually too narrow, so it needn't be nearer the real one than the gap without.", "r²SCAN+U can choose the wrong magnetic order, or give one to a crystal that really has none."], "caution": "The crystal's structure or ground state is in some doubt; see the notes after the results.", "structure": {"cell": {"a": 4.441, "c": 13.312}, "sites": [["Rb", "2a", 0, 0, 0], ["Ba", "2a", 0, 0, 0.291], ["Np", "2a", 0, 0, 0.6443], ["O", "2a", 0, 0, 0.4935], ["O", "2a", 0, 0, 0.7956], ["O", "4b", 0, 0.5, 0.158]], "relaxed_in": "r²SCAN+U (U = 1 eV on Np)", "starting_structure": "a calculated one from the Alexandria database"}, "values": {"is_altermagnet": false, "largest_spin_moment_within_a_sphere_μB": 1.75}, "ground_state": {"method": "r²SCAN+U", "program": "dft", "energy_above_hull_meV_per_atom": 0, "magnetic_order": "antiferromagnetic", "kind_of_order_is_decided_in_this_method": false}, "notes_on_the_results": {"notes": ["It isn't an altermagnet, since a translation takes one spin's atoms to the other's, which makes the two spins' bands the same at every k-point. None of the orders that were searched is one.", "The remaining notes are on the crystal's structure and ground state.", "The magnetic order is undecided, since the lowest states are too close to rank with confidence.", "The gap depends on the order: in r²SCAN+U and on the same k-points, another state, with a net moment of 2.0 μB per formula unit, has a gap that is 0.61 eV narrower.", "An order of the f orbitals strains the crystal by up to 0.3% and shifts atoms by up to 0.04 Å, which is averaged out in the structure that is given."]}}